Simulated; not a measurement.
{"formula": "Mn4InGeC2", "space_group": "P-6m2", "property": "optical response and colour of a metal", "method": {"name": "r²SCAN", "program": "dft", "known_error": "In our tests on 21 metals, its reflectance near 633 nm missed the measured one by 4 percentage points in the median, but by 19 to 28 in copper, TiN and AuAl₂, and in an earlier test by 38 in VN."}, "notes": ["The spectrum is that of independent particles, without local fields or spin–orbit coupling. The free electrons' damping isn't calculated, but taken as 0.1 eV. The transitions between bands are smeared by 0.1 eV, and their lifetimes, which would smooth peaks and dips, are left out.", "A reflectance is a flat surface's at normal incidence, and the colour is that of its mirror reflection in daylight. They and ε are means over polarisations. The film is free-standing and has that mean ε, and the sunlight is AM1.5G. The sphere is far smaller than the wavelength, and a value for a range is a mean over photon energy.", "These are the figures of the magnetic order that is given, and can change much with that order. The plasma energy and colour can be far off if the moments are false.", "The lowest plasmon is taken as the first energy at which ε₁ rises through zero with an ε₂ under 2, or under 5 if that zero is sharp. The strongest peak of energy loss can lie far higher. Over 8 eV ε₁ often grazes zero, so the plasmon can be many eV wide, and another zero could have counted. Its energy hasn't been tested against measurement.", "The remaining notes are on the crystal's structure and ground state.", "r²SCAN can give a metal moments that are too large, or that the real one lacks, and can choose the wrong order."], "caution": "The crystal's structure or ground state is in some doubt; see the notes after the results.", "structure": {"cell": {"a": 3.014, "c": 12.339}, "sites": [["Mn", "2g", 0, 0, 0.3497], ["Mn", "2h", "1/3", "2/3", 0.1853], ["In", "1a", 0, 0, 0], ["Ge", "1d", "1/3", "2/3", 0.5], ["C", "2i", "2/3", "1/3", 0.2619]], "relaxed_in": "r²SCAN", "starting_structure": "a calculated one from the Open Quantum Materials Database"}, "values": {"unscreened_plasma_energy_of_free_electrons_eV": 2.34, "least_unscreened_plasma_energy_over_polarisations_eV": 1.37, "polarisation_of_plasmon_and_onset": "across c", "lowest_plasmon_eV": 13.76, "interband_onset_eV": null, "reflectance_percent": {"450 nm": 51, "550 nm": 54, "633 nm": 55, "650 nm": 54}, "permittivity_at_633_nm": {"ε1": 9.0, "ε2": 28}, "interband_ε2": {"0.5 eV": 50, "0.75 eV": 41, "1 eV": 25, "1.25 eV": 20, "1.5 eV": 27, "2 eV": 28, "3 eV": 19, "5 eV": 11}, "colour_CIELAB": {"L*": 78, "a*": 1, "b*": 3, "C*": 3}, "sunlight_absorbed_by_an_opaque_piece_percent": 47, "daylight_through_a_10_nm_film_percent": 19, "width_of_hyperbolic_range_eV": 0.0, "absorption_of_a_small_sphere_in_water_um2_per_um3": {"400 to 700 nm": 11, "700 to 1350 nm": 3.8}, "mean_interband_ε2_from_800_to_2500_nm": 31}, "ground_state": {"method": "r²SCAN", "program": "dft", "energy_above_hull_meV_per_atom": 64, "magnetic_order": "antiferromagnetic", "kind_of_order_is_decided_in_this_method": false}, "notes_on_the_results": {"notes": ["The free electrons' plasma energy is 2.34 eV (2.7 across c and 1.4 along c). The plasmon is given for light polarised across c, where the crystal conducts best. That polarisation's ε₁ first rises through zero at 0.35 eV, but with an ε₂ of 43 that is too damped to count as a plasmon. The lowest zero that is sharp, or has little loss, is the plasmon at 13.76 eV.", "Up to 8 eV, the mean ε₂ of the transitions between bands has local peaks of 53 at 0.6 eV and 28 at 1.9 eV. For light polarised across c, the ε₂ of the transitions between bands is already over 1 at 0.3 eV, the lowest energy that is looked at, so no onset is given. A clear window, in which it stays under 1 just above the plasmon, is looked for only where the plasmon lies under 5 eV.", "At 633 nm, by axis, ε is 8.2 + 33i across c and 11 + 19i along c. Depending on the polarisation, it reflects 58% across c and 47% along c, a contrast of 11 points.", "The absorption of a small sphere of it in water has no strong, clear peak between 0.5 and 5 eV, but rises to 49 μm² per μm³ by 5 eV. The sphere's plasmon needs ε₁ near −3.5 and a small ε₂.", "From 3.57 eV to 4.79 eV, ε₁ is negative for one polarisation and positive for another, and that is the widest of several such stretches. But to count as hyperbolic it has to be larger in size than ε₂ in both, and no such range is 0.05 eV wide. Within that stretch it comes nearest at 4.52 eV, where ε is −2.7 + 12i across c and 3.0 + 13i along c.", "The remaining notes are on the crystal's structure and ground state.", "The magnetic order is undecided, since the lowest states are too close to rank with confidence."]}, "run_times": {"this_property": ["r²SCAN single point with independent-particle optics (8 atoms, 1,024 k-points, 100 bands, k·p interpolation between the k-points, spin-polarised): 56 s on 16 vCPUs (AMD EPYC)."]}}